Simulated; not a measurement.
{"formula": "Sr3Sn2Si2", "space_group": "Immm", "property": "plasma frequency and Fermi velocity", "method": {"name": "r²SCAN", "program": "The DFT code and BoltzTraP2 26.3.1", "known_error": "In our tests on 28 metals, its plasma frequencies missed the measured ones by 13% in the median and were mostly too high, most of all in the magnets Fe and FeSn, at 1.7 and 2.6 times the measured."}, "notes": ["BoltzTraP2 interpolated the bands from 192 irreducible k-points. The sums over the Fermi surface are at 300 K, without spin–orbit coupling. The plasma frequency is Drude's, unscreened. All electrons are taken to have one mean free path λ, which isn't calculated. Correlations that make electrons heavier are left out."], "values": {"plasma_frequency_eV": 3.23, "rms_fermi_velocity_1e5_m_per_s": 4.86, "resistivity_times_mean_free_path_1e-16_ohm_m2": 24.5, "lowest_plasma_frequency_eV": 2.3, "highest_plasma_frequency_eV": 4.51, "resistivity_times_mean_free_path_along_best_axis_1e-16_ohm_m2": 13.8, "resistivity_times_mean_free_path_along_worst_axis_1e-16_ohm_m2": 40.3}, "structure": {"cell": {"a": 4.373, "b": 4.913, "c": 19.358}, "sites": [["Sr", "2a", 0, 0, 0], ["Sr", "4j", 0.5, 0, 0.1791], ["Sn", "4j", 0.5, 0, 0.3583], ["Si", "4i", 0, 0, 0.4383]], "relaxed_in": "r²SCAN", "starting_structure": "a calculated one from the Alexandria database"}, "ground_state": {"method": "r²SCAN", "program": "dft", "energy_above_hull_meV_per_atom": 89, "magnetic_order": "none"}, "notes_on_the_results": {"notes": ["The plasma frequency is 4.51 eV along a, 2.37 along c and 2.30 along b, with a root mean square of 3.23. On their own k-mesh, these sums have 0.50 states per eV and atom at the Fermi level.", "The resistivity times λ is 13.8 × 10⁻¹⁶ Ω m² along a, 39.7 along c and 40.3 along b, with a harmonic mean of 24.5."]}, "run_times": {"this_property": ["r²SCAN single point with band energies (7 atoms, 200 k-points, bands at 73 k-points): 36 s on 4 vCPUs (Intel Xeon).", "r²SCAN single point with band energies, 2 runs (7 atoms, 200 k-points): 5 s (bands at 192 k-points) and 7 s (bands at 320 k-points) on 16 vCPUs (AMD EPYC).", "BoltzTraP2, band interpolation and Boltzmann transport, 2 runs (7 atoms, 4 bands): 2 s (73 irreducible k-points) and 3 s (192 irreducible k-points) on 4 vCPUs (Intel Xeon).", "Together these used 5.9 vCPU-minutes."]}}